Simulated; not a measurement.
{"material": "amorphous Ge₁₅S₈₅", "nominal_atomic_percent": {"Ge": 15.0, "S": 85.0}, "how_its_cells_were_made": "A learned potential (a NEP) cooled 6 melts of about 100 atoms (starting temperature 1200 K) at 0.7 K/ps, under 0.3 GPa, and another, PET-MAD, annealed them. VASP, in r²SCAN+rVV10 without spin, then relaxed each glass's atoms and volume at 0 K. The melts were cooled under a load, which was chosen to bring six trial glasses near their measured densities. So fast a quench leaves more disorder than a real glass has, and the composition may really crystallise or unmix.", "cell": "Number 6 of 6. One cell's values scatter about the glass's.", "atoms_in_the_cell": {"Ge": 15, "S": 85}, "structure": {"method": "A learned potential's quench, last relaxed in r²SCAN+rVV10 by our DFT code.", "cubic_cell_side_angstrom": 13.85, "positions_angstrom": {"Ge": [[13.62, 6.54, 9.62], [8.71, 6.45, 11.68], [4.46, 11.95, 2.66], [13.03, 6.72, 6.26], [1.83, 12.21, 10.65], [12.84, 3.58, 8.15], [1.47, 8.97, 11.14], [2.95, 13.28, 5.62], [5.98, 8.96, 8.36], [8.61, 9.21, 9.65], [3.1, 7.45, 9.34], [9.38, 2.91, 7.31], [12.76, 2.85, 1.11], [4.76, 12.19, 8.71], [13.72, 1.02, 10.26]], "S": [[9.94, 7.52, 10.18], [3.1, 5.83, 3.86], [10.77, 11.65, 2.53], [4.34, 0.05, 4.08], [3.41, 7.89, 11.53], [4.75, 10.49, 7.31], [4.98, 3.49, 7.15], [12.48, 10.99, 5.34], [10.06, 12.38, 7.07], [8.23, 12.7, 0.31], [11.44, 1.82, 3.76], [1.01, 10.85, 12.22], [10.73, 9.41, 13.0], [4.83, 7.06, 8.02], [10.66, 2.03, 0.7], [3.82, 2.93, 0.26], [3.5, 13.75, 7.76], [12.27, 9.53, 0.44], [0.88, 7.86, 5.34], [8.6, 12.64, 5.6], [5.18, 13.58, 1.06], [11.37, 10.38, 11.22], [2.96, 3.97, 6.57], [1.72, 0.46, 11.36], [2.81, 3.88, 4.57], [9.63, 11.08, 10.47], [8.28, 2.14, 5.48], [1.63, 1.11, 2.22], [6.98, 13.14, 11.24], [9.3, 2.63, 10.65], [5.73, 7.71, 2.77], [11.8, 12.8, 6.09], [7.32, 4.82, 3.27], [2.89, 4.71, 13.48], [5.95, 10.82, 4.0], [7.69, 10.74, 0.5], [10.43, 0.95, 11.25], [0.5, 0.05, 3.68], [5.73, 3.32, 0.81], [9.83, 2.26, 2.6], [8.88, 7.17, 1.0], [13.59, 7.61, 11.56], [7.44, 5.34, 10.22], [4.91, 9.05, 4.06], [1.76, 5.68, 9.11], [12.22, 1.81, 11.75], [5.81, 10.7, 13.41], [0.75, 2.34, 8.72], [6.21, 4.12, 11.38], [12.22, 4.82, 9.89], [7.1, 13.79, 1.68], [2.34, 11.17, 3.13], [8.03, 8.99, 7.49], [10.23, 5.12, 5.18], [9.41, 5.22, 0.77], [4.45, 10.15, 0.91], [1.1, 0.78, 5.47], [5.97, 3.29, 2.9], [13.62, 4.58, 6.32], [1.27, 6.74, 3.64], [12.38, 11.44, 1.27], [13.4, 4.66, 13.77], [10.99, 10.33, 4.09], [10.32, 5.3, 12.75], [6.54, 9.2, 10.5], [4.54, 2.66, 8.94], [5.99, 0.83, 11.86], [1.82, 9.24, 8.93], [0.29, 1.09, 0.7], [3.97, 11.66, 10.71], [7.46, 0.38, 6.15], [8.2, 2.08, 9.03], [1.33, 5.16, 0.86], [6.87, 12.83, 9.15], [9.27, 5.13, 7.07], [7.48, 7.39, 13.32], [6.54, 6.39, 4.26], [4.43, 4.15, 10.41], [2.32, 11.16, 5.18], [11.4, 2.01, 7.57], [12.75, 12.97, 9.58], [12.62, 7.85, 8.12], [11.15, 6.91, 5.0], [0.57, 12.09, 8.77], [12.71, 3.4, 3.28]]}}, "density": {"method": "The volume that VASP's r²SCAN+rVV10 gave after the learned potential's quench.", "known_error": "It was about 4% under the measured density in 32 chalcogenide glasses and films.", "g_per_cm3": 2.38}, "thermal_conductivity": {"method": "Calculated by the harmonic theory of Allen and Feldman, in r²SCAN+rVV10 without spin, by our plane-wave PAW DFT code. That relaxed the cell's atoms again at its volume, to 0.003 eV/Å, and found its force constants by perturbation theory, at 300 eV and Γ. They were interpolated to 4×4×4 wavevectors. The long-ranged forces of the Born charges are left out in this cell, where the filled and empty levels at that k-point, which may be a defect's, lie within 0.5 eV, and the levels there are smeared by 0.05 eV. A mode's diffusivity sums its couplings to the others by the heat flux, and we gave that sum's delta function a Gaussian's standard deviation of 0.62 meV, which is four spacings of the lower half of the modes. The modes have Bose–Einstein statistics, and the structure is frozen at every temperature. Anharmonicity, the long free paths of sound waves, any electrons' heat and a film's interfaces are left out.", "known_error": "It usually reads low, and it failed its check on changes. For about 35 chalcogenide glasses and films at room temperature, it gave a median of about 0.75 of the measured value, and 0.6 to 1.15 for eight in ten. Most bulk selenides read about 0.7, as did Ge₂Sb₂Te₅, the best-measured film, while one laboratory's films and two Te-rich glasses mostly read high. It followed the changes among bulk Ge–Ga–Se glasses, but among like tellurides it did worse than assuming none. Other temperatures are unchecked, and many such glasses soften or crystallise below 600 K.", "cautions": ["Some of these results are doubtful; see the notes after them."], "at_300_k_w_per_m_k": 0.163, "along_x_y_and_z_at_300_k_w_per_m_k": [0.153, 0.176, 0.162], "by_temperature_w_per_m_k": {"100 K": 0.141, "150 K": 0.153, "200 K": 0.158, "250 K": 0.161, "300 K": 0.163, "400 K": 0.165, "500 K": 0.166, "600 K": 0.167}, "notes_on_the_results": {"cautions": ["In this cell, some interpolated modes away from Γ are imaginary, and are left out."]}}, "run_times": ["r²SCAN+rVV10 relaxation, perturbation theory and Allen–Feldman sums in our DFT code (100 atoms): 416 s on 16 vCPUs (AMD EPYC)."]}